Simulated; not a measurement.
{"formula": "Y3Pd3Al2", "space_group": "P6_3/mcm", "property": "optical response and colour of a metal", "method": {"name": "r²SCAN", "program": "dft", "known_error": "In our tests on 21 metals, its reflectance near 633 nm missed the measured one by 4 percentage points in the median, but by 19 to 28 in copper, TiN and AuAl₂, and in an earlier test by 38 in VN."}, "notes": ["The spectrum is that of independent particles, without local fields or spin–orbit coupling. The free electrons' damping isn't calculated, but taken as 0.1 eV. The transitions between bands are smeared by 0.1 eV, and their lifetimes, which would smooth peaks and dips, are left out.", "A reflectance is a flat surface's at normal incidence, and the colour is that of its mirror reflection in daylight. They and ε are means over polarisations. The film is free-standing and has that mean ε, and the sunlight is AM1.5G. The sphere is far smaller than the wavelength, and a value for a range is a mean over photon energy.", "The lowest plasmon is taken as the first energy at which ε₁ rises through zero with an ε₂ under 2, or under 5 if that zero is sharp. The strongest peak of energy loss can lie far higher. Over 8 eV ε₁ often grazes zero, so the plasmon can be many eV wide, and another zero could have counted. Its energy hasn't been tested against measurement."], "values": {"unscreened_plasma_energy_of_free_electrons_eV": 3.23, "least_unscreened_plasma_energy_over_polarisations_eV": 2.48, "polarisation_of_plasmon_and_onset": "along c", "lowest_plasmon_eV": 13.4, "interband_onset_eV": null, "reflectance_percent": {"450 nm": 43, "550 nm": 54, "633 nm": 56, "650 nm": 56}, "permittivity_at_633_nm": {"ε1": -4.2, "ε2": 18}, "interband_ε2": {"0.5 eV": 76, "0.75 eV": 44, "1 eV": 37, "1.25 eV": 24, "1.5 eV": 20, "2 eV": 17, "3 eV": 11, "5 eV": 7.4}, "plasmonic_quality_−ε1/ε2_at_633_nm": 0.23, "colour_CIELAB": {"L*": 78, "a*": 0, "b*": 10, "C*": 10}, "sunlight_absorbed_by_an_opaque_piece_percent": 42, "daylight_through_a_10_nm_film_percent": 31, "width_of_hyperbolic_range_eV": 0.0, "absorption_of_a_small_sphere_in_water_um2_per_um3": {"400 to 700 nm": 20, "700 to 1350 nm": 6.5}, "mean_interband_ε2_from_800_to_2500_nm": 37}, "structure": {"cell": {"a": 8.18, "c": 5.604}, "sites": [["Y", "6g", 0.2671, 0, 0.25], ["Pd", "6g", 0.5971, 0, 0.25], ["Al", "4d", "1/3", "2/3", 0]], "relaxed_in": "r²SCAN", "starting_structure": "a calculated one from the Alexandria database"}, "ground_state": {"method": "r²SCAN", "program": "dft", "energy_above_hull_meV_per_atom": 92, "magnetic_order": "none"}, "notes_on_the_results": {"notes": ["The free electrons' plasma energy is 3.23 eV (2.5 across c and 4.4 along c). The plasmon is given for light polarised along c, where the crystal conducts best. That polarisation's ε₁ first rises through zero at 1.75 eV, but with an ε₂ of 12 that is too damped to count as a plasmon. The lowest zero that is sharp, or has little loss, is the plasmon at 13.40 eV.", "For light polarised along c, the ε₂ of the transitions between bands is already over 1 at 0.3 eV, the lowest energy that is looked at, so no onset is given. A clear window, in which it stays under 1 just above the plasmon, is looked for only where the plasmon lies under 5 eV.", "At 633 nm, by axis, ε is −7.1 + 20i across c and 1.7 + 14i along c. Depending on the polarisation, it reflects 62% across c and 46% along c, a contrast of 16 points.", "The absorption of a small sphere of it in water has no strong, clear peak between 0.5 and 5 eV, but rises to 66 μm² per μm³ by 5 eV. The sphere's plasmon needs ε₁ near −3.5 and a small ε₂.", "From 2.64 eV to 3.19 eV, ε₁ is negative for one polarisation and positive for another, and that is the widest of several such stretches. But to count as hyperbolic it has to be larger in size than ε₂ in both, and no such range is 0.05 eV wide. Within that stretch it comes nearest at 2.77 eV, where ε is −0.69 + 11i across c and 0.69 + 10i along c."]}, "run_times": {"this_property": ["r²SCAN single point with independent-particle optics (16 atoms, 216 k-points, 248 bands, k·p interpolation between the k-points): 2.9 min on 4 vCPUs (Intel Xeon)."]}}